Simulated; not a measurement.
{"formula": "MgCo2S4", "space_group": "Fd-3m", "property": "effective masses", "method": {"name": "r²SCAN without spin–orbit coupling or phonons, as the bare bands' conductivity masses, averaged over each edge's carriers at 300 K", "program": "The DFT code and BoltzTraP2 26.3.1", "known_error": "We have no test on the edges of a gap that may lie between d levels, whose masses depend strongly on the functional."}, "notes": ["The distance to the next band is the least at one k-point, among the states within 0.1 eV of the edge.", "Coordinates of k are in the reciprocal axes of the conventional cell.", "The remaining notes are on the crystal's structure and ground state.", "The gap in r²SCAN is typically 20 to 30% too narrow, by our tests."], "caution": "Some of these results are doubtful; see the notes after them.", "structure": {"origin_choice": 2, "cell": {"a": 9.758}, "sites": [["Mg", "8a", 0.125, 0.125, 0.125], ["Co", "16d", 0.5, 0.5, 0.5], ["S", "32e", 0.2674, 0.2674, 0.2674]], "relaxed_in": "r²SCAN", "starting_structure": "a calculated one from the Materials Project"}, "values": {"electron_mass_mₑ": 0.8, "electron_density_of_states_mass_mₑ": 3.4, "effective_density_of_conduction_states_at_300_K_per_cm3": 1.6e+20, "conduction_bottom_at": "X", "distance_to_the_next_conduction_band_eV": 0.0, "hole_mass_mₑ": 2.8, "hole_density_of_states_mass_mₑ": 14, "effective_density_of_valence_states_at_300_K_per_cm3": 1.3e+21, "valence_top_at": "near k = (0.41, 0.41, 0)", "distance_to_the_next_valence_band_eV": 0.0}, "ground_state": {"method": "r²SCAN", "program": "dft", "energy_above_hull_meV_per_atom": 71, "magnetic_order": "none"}, "notes_on_the_results": {"notes": ["Two bands meet at the conduction bottom, to within 5 meV.", "HSE06 puts the valence top at Γ, so the holes' masses may differ from these.", "The gap of these bands, 1.15 eV, is well under HSE06's with spin–orbit coupling, 1.92, but HSE06 can overstate the gaps of such compounds, so either may be the nearer."]}, "run_times": {"this_property": ["r²SCAN single point with band energies, 3 runs (14 atoms, 4×4×4 k-mesh): from 7 s (bands at 2 k-points) to 10 s (bands at 31 k-points) on 4 vCPUs (AMD EPYC), summing to 27 s.", "r²SCAN single point with band energies, 4 runs (14 atoms, 4×4×4 k-mesh): from 9 s (bands at 96 k-points) to 15 s (bands at 320 k-points) on 16 vCPUs (AMD EPYC), summing to 48 s.", "BoltzTraP2, band interpolation and Boltzmann transport (14 atoms, 10 bands, 349 irreducible k-points): 12 s on 4 vCPUs (AMD EPYC).", "Together these used 15 vCPU-minutes."]}}